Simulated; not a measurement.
{"formula": "ZrP", "space_group": "P6_3/mmc", "property": "surface energy and work function", "of": {"face": "(1 0 -1 1)", "terminations": ["Zr, with P at 1.40 Å beneath it as cut", "P, with Zr at 0.62 Å and P at 1.30 Å beneath it as cut"]}, "method": {"name": "r²SCAN on a slab", "program": "dft", "known_error": "In our r²SCAN tests, work functions were 0.2 eV too low on average and up to 0.7 (37 faces of 16 crystals), and five elements' mean surface energies within 21% of measurement; compounds' are untested."}, "notes": ["The surface stress is rough: in our test on one face of a metal, it went from 0.8 to 1.9 N/m with the mesh and the thickness.", "The cut isn't flat, but goes round some atoms.", "The cut breaks 27.0 Zr–Zr (3.37 to 3.71 Å) and 18.7 Zr–P (2.59 to 2.72 Å) bonds per nm², for the two new faces together.", "The slab's two sides differ, so its energy and stress are their means, and any pair of numbers is in the order of the terminations.", "The slab is bare and stoichiometric. A learned potential (PET-OMat) chose its cut and starting positions, from which r²SCAN relaxed it, with its middle held. A reconstruction may have been missed, and no other thickness was tried."], "caution": "The crystal's structure or ground state is in some doubt; see the notes after the results.", "structure": {"cell": {"a": 3.71, "c": 12.558}, "sites": [["Zr", "4f", "1/3", "2/3", 0.616], ["P", "2a", 0, 0, 0], ["P", "2c", "1/3", "2/3", 0.25]], "relaxed_in": "r²SCAN", "starting_structure": "a calculated one from the Materials Project", "slab": {"atoms": 32, "thickness_A": 12.5, "surface_cell": {"a": 3.71, "b": 13.09, "gamma": 81.9}}}, "values": {"mean_surface_energy_J_per_m2": 1.59, "work_function_eV": [3.09, 4.06], "mean_tensile_surface_stress_averaged_over_directions_N_per_m": 0.9, "outer_atoms_move_out_from_slab_middle_A": [{"Zr": -0.43}, {"P": -0.18}]}, "ground_state": {"method": "r²SCAN", "program": "dft", "energy_above_hull_meV_per_atom": 0, "magnetic_order": "none"}, "notes_on_the_results": {"notes": ["Another cut of this face gives 1.6 J/m².", "The remaining notes are on the crystal's structure and ground state.", "Learned potentials relaxed some other structures of this formula and put them higher, and DFT didn't calculate them, so one may still be lower."]}, "run_times": {"this_property": ["The learned potential PET-OMat, first guess at the structure, which DFT may not use (8 atoms): 11 s on 4 vCPUs (AMD EPYC).", "The learned potential PET-OMat, screening and relaxations of candidate slabs, 3 runs (at most 112 atoms): from 16 s (1 face) to 2.0 min (13 faces) on 16 vCPUs, summing to 3.0 min.", "r²SCAN relaxation in a fixed cell, 4 runs (cell with vacuum): from 23 s (16 atoms, 60 k-points, 5 steps) to 97 s (32 atoms, 30 k-points, 6 steps) on 16 vCPUs (AMD EPYC), summing to 3.6 min.", "r²SCAN single point, 6 runs: from 15 s (16 atoms, 810 k-points) to 1.8 min (64 atoms, 40 k-points, cell with vacuum) on 16 vCPUs (AMD EPYC), summing to 4.8 min.", "r²SCAN single point, 2 runs (8 atoms, 1,575 k-points): 52 to 85 s each on 4 vCPUs (AMD EPYC).", "Together these used 3.2 vCPU-hours.", "These runs were for 4 cuts of its faces together."]}}